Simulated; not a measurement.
{"formula": "CsPb(BF4)3", "space_group": "Cm", "property": "effective masses", "method": {"name": "r²SCAN without spin–orbit coupling or phonons, as the bare bands' conductivity masses, averaged over each edge's carriers at 300 K", "program": "The DFT code and BoltzTraP2 26.3.1"}, "notes": ["A carrier's mass is the harmonic mean over directions.", "The distance to the next band is the least at one k-point, among the states within 0.1 eV of the edge.", "Spin–orbit coupling on its heavy atoms can change the masses markedly.", "Coordinates of k are in the reciprocal axes of the conventional cell.", "The remaining notes are on the crystal's structure and ground state.", "Without spin–orbit coupling, the gap in r²SCAN of a halide of Tl or Pb is typically about 10% too narrow.", "With spin–orbit coupling a gap in r²SCAN is usually too narrow, so it needn't be nearer the real one than the gap without."], "caution": "Some of these results are doubtful; see the notes after them.", "values": {"electron_mass_mₑ": 4.1, "electron_masses_by_direction_mₑ": {"at 5° from the normal to the ab plane": 13, "across that direction": 3.0}, "electron_density_of_states_mass_mₑ": 6.9, "effective_density_of_conduction_states_at_300_K_per_cm3": 4.5e+20, "conduction_bottom_at": "zone-boundary point k = (1, 0, 0.5)", "distance_to_the_next_conduction_band_eV": 0.08, "hole_mass_mₑ": 15, "hole_masses_by_direction_mₑ": {"at 10° from [101]": 11, "along b": 18, "at 9° from [10−1]": 18}, "hole_density_of_states_mass_mₑ": 18, "effective_density_of_valence_states_at_300_K_per_cm3": 1.9e+21, "valence_top_at": "zone-boundary point k = (1, 0, 0.5)", "distance_to_the_next_valence_band_eV": 0.24}, "structure": {"cell": {"a": 9.027, "b": 9.438, "c": 6.502, "beta": 76.68}, "sites": [["Cs", "2a", 0.048, 0, -0.2038], ["Pb", "2a", 0.5925, 0, 0.4254], ["B", "2a", 0.4499, 0, 0.9214], ["B", "4b", 0.3797, 0.2794, 0.4072], ["F", "2a", 0.3021, 0, 1.0329], ["F", "2a", 0.5542, 0, 0.053], ["F", "4b", -0.0196, 0.3799, 0.7869], ["F", "4b", 0.0363, 0.2114, 0.3947], ["F", "4b", 0.3396, 0.1361, 0.4268], ["F", "4b", 0.2981, 0.3534, 0.5854], ["F", "4b", 0.3433, 0.3396, 0.228]], "relaxed_in": "r²SCAN", "starting_structure": "a calculated one from the Materials Project"}, "ground_state": {"method": "r²SCAN", "program": "dft", "energy_above_hull_meV_per_atom": 11, "magnetic_order": "none"}, "notes_on_the_results": {"notes": ["The remaining notes are on the crystal's structure and ground state.", "The crystal's relaxation moved far from the starting structure."], "on_the_method": {"known_error": "We have no test on bands as narrow as its electrons' and holes', whose masses depend strongly on the functional, and whose real carriers often hop as small polarons."}}, "run_times": {"this_property": ["r²SCAN single point with band energies, 5 runs (17 atoms, 40 k-points): from 12 s (bands at 72 k-points) to 75 s (bands at 320 k-points) on 16 vCPUs (Intel Xeon), summing to 3.4 min.", "r²SCAN single point with band energies (17 atoms, 40 k-points, bands at 1 k-point): 22 s on 4 vCPUs (Intel Xeon).", "BoltzTraP2, band interpolation and Boltzmann transport (17 atoms, 7 bands, 456 irreducible k-points): 6 s on 4 vCPUs (AMD EPYC).", "Together these used 56 vCPU-minutes."]}}